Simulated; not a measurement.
{"formula": "LuNbO4", "space_group": "C2/c", "property": "Seebeck coefficient against doping and temperature", "of": {"carriers": "holes"}, "method": {"name": "Boltzmann equation at a constant relaxation time, on r²SCAN's bands with spin–orbit coupling", "program": "The DFT code and BoltzTraP2 26.3.1", "known_error": "In our only tests with gaps over 1 eV in r²SCAN, on three oxides and TiCoSb, whose gaps reach 2.2 eV, it fell short of all 14 measured coefficients, typically by a third."}, "notes": ["r²SCAN puts lutetium's filled 4f level too high, which may make the holes too heavy. In our tests on 66 wide-gap oxides of Lu, their conductivity mass in r²SCAN was typically 1.5 times that on HSE06's bands, and in 20 it was over twice that.", "BoltzTraP2 interpolated the bands from 269 k-points that symmetry leaves distinct, and misses further points near the edges by about 2 meV.", "Each mass is that of one parabolic band with as many holes and the same conductivity or Seebeck coefficient.", "The values without an axis are for grains of all orientations side by side. In so low a symmetry the axes are the conductivity's principal ones, which are found anew at each doping and temperature.", "While one sign of carrier conducts, the coefficient depends on how the relaxation time changes with energy, and not on its length. The second set of values has scattering in proportion to the density of states, which in doped crystals missed measurements by more, nearly always falling short, and sometimes had the wrong sign.", "Doping only moves the Fermi level in the static crystal's bands, which is crude at 10²¹ per cm³. Phonon drag and polarons are left out, and whether the crystal can be so doped or so heated isn't calculated.", "The remaining notes are on the crystal's structure and ground state.", "In a wide-gap oxide of Ti, V, Nb, Ta, Mo or W, the gap in r²SCAN is typically 0 to 15% below the measured edge of absorption, by our tests."], "caution": "Some of these results are doubtful; see the notes after them.", "values": {"net_doping_per_cm3": [1e+18, 1e+19, 1e+20, 1e+21], "seebeck_coefficient_microvolt_per_K": {"300 K": [652, 454, 262, 103], "600 K": [763, 565, 368, 188], "900 K": [828, 630, 432, 241]}, "seebeck_coefficient_with_scattering_by_density_of_states_microvolt_per_K": {"300 K": [584, 386, 198, 41], "600 K": [683, 485, 288, 104], "900 K": [747, 549, 351, 159]}, "seebeck_coefficient_by_axis_microvolt_per_K": {"best conducting": {"300 K": [640, 442, 250, 93], "600 K": [744, 546, 350, 168], "900 K": [808, 610, 412, 222]}, "second": {"300 K": [672, 474, 281, 118], "600 K": [781, 582, 386, 201], "900 K": [839, 641, 443, 250]}, "third": {"300 K": [670, 472, 277, 108], "600 K": [798, 600, 404, 227], "900 K": [868, 670, 472, 281]}}, "conductivity_over_relaxation_time_1e18_per_ohm_m_s": {"300 K": [0.01, 0.1, 1.0, 8.4], "600 K": [0.0072, 0.072, 0.71, 6.2], "900 K": [0.0048, 0.048, 0.48, 4.4]}, "conductivity_over_relaxation_time_by_axis_1e18_per_ohm_m_s": {"best conducting": {"300 K": [0.019, 0.19, 1.8, 14], "600 K": [0.012, 0.12, 1.2, 9.5], "900 K": [0.0072, 0.072, 0.71, 6.3]}, "second": {"300 K": [0.0086, 0.086, 0.86, 8.3], "600 K": [0.007, 0.07, 0.7, 6.4], "900 K": [0.005, 0.05, 0.5, 4.7]}, "third": {"300 K": [0.0034, 0.034, 0.34, 3.1], "600 K": [0.0028, 0.028, 0.28, 2.6], "900 K": [0.0023, 0.023, 0.23, 2.2]}}, "fermi_level_below_the_valence_band_top_eV": {"300 K": [-0.13, -0.07, -0.01, 0.09], "600 K": [-0.33, -0.21, -0.09, 0.04], "900 K": [-0.57, -0.39, -0.22, -0.03]}, "conductivity_mass_in_electron_masses": {"300 K": [2.7, 2.7, 2.8, 3.4], "600 K": [3.9, 3.9, 4.0, 4.6], "900 K": [5.8, 5.8, 5.9, 6.4]}, "seebeck_mass_in_electron_masses": {"300 K": [3.4, 3.4, 3.5, 3.7], "600 K": [4.0, 4.0, 4.1, 4.3], "900 K": [4.5, 4.5, 4.5, 4.5]}, "highest_power_factor_over_relaxation_time_1e10_W_per_m_K2_s": {"300 K": 9.5, "600 K": 22, "900 K": 25}, "doping_at_that_power_factor_per_cm3": {"300 K": 5e+20, "600 K": 1e+21, "900 K": 1e+21}, "seebeck_coefficient_at_that_power_factor_microvolt_per_K": {"300 K": 143, "600 K": 188, "900 K": 241}, "gap_of_these_bands_eV": 4.06}, "structure": {"cell": {"a": 7.015, "b": 10.833, "c": 5.054, "beta": 132.18}, "sites": [["Lu", "4e", 0, 0.1282, 0.25], ["Nb", "4e", 0, 0.6098, 0.25], ["O", "8f", 0.1652, 0.2881, 0.6631], ["O", "8f", 0.2498, 0.0324, 0.7931]], "relaxed_in": "r²SCAN", "starting_structure": "a calculated one from the Materials Project"}, "ground_state": {"method": "r²SCAN", "program": "dft", "energy_above_hull_meV_per_atom": 0, "magnetic_order": "none"}, "notes_on_the_results": {"notes": ["The bands have a gap of 4.06 eV, against a gap of 4.09 eV without spin–orbit coupling.", "Within 0.3 eV of their top, the valence bands have maxima at Γ (one valley), at the zone-boundary point k = (0, 1, 0) (one valley, 0.14 eV lower), at a point near k = (0, 0.38, 0) (2 valleys, 0.16 eV lower), at a point near k = (0, 0.62, 0) (2 valleys, 0.22 eV lower) and further off at other points. Here k is in the reciprocal axes of the conventional cell. Valleys with a barrier of under 15 meV between them count as one.", "The highest power factor is sought among the dopings of 10¹⁷ to 10²¹ per cm³ that give the coefficient the carriers' own sign, and leave the Fermi level within 0.5 eV of the gap. At 600 and 900 K it is still rising at one of those limits."]}, "run_times": {"this_property": ["r²SCAN+SOC single point with band energies, 3 runs (12 atoms, 75 k-points): from 19 s (bands at 26 k-points) to 2.2 min (bands at 195 k-points) on 16 vCPUs (AMD EPYC), summing to 3.1 min.", "BoltzTraP2, band interpolation and Boltzmann transport (12 atoms, 17 bands, 269 irreducible k-points): 10 s on 4 vCPUs (AMD EPYC).", "BoltzTraP2, band interpolation and search for valleys (12 atoms, 17 bands, 269 irreducible k-points): 4 s on 4 vCPUs (AMD EPYC).", "Together these used 50 vCPU-minutes."]}}